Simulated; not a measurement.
{"formula": "MgMnInO4", "space_group": "P4_122", "property": "relaxed structure and formation energy", "method": {"name": "r²SCAN+U (U = 1.7 eV on Mn)", "program": "dft", "known_error": "On oxides and halides with a U in our tests, it missed measured formation enthalpies by 0.03 eV per atom and volumes by 1% on average. Its competing phases and elements may have used any of our builds. Put on one zero, their energies agreed within 0.13 meV per atom in nine of ten, but about one magnetic run in fifty ended in another state."}, "notes": ["A learned potential took the relaxation's first steps, and DFT finished it. No distortion of lower symmetry was looked for, except any that an order of spins or orbitals brings, so the crystal may be unstable against one.", "The hull is built from a list of measured and predicted phases of these elements, in the same method. Most of those were relaxed by a learned potential and then loosely by DFT, which in a few left the potential's cell as it was.", "The energies of the metals with a U, and of O₂, F₂ and Cl₂, each have a shift that is fitted to measured formation enthalpies.", "A label such as O1 counts that element's sites, in the structure's order.", "The formation energy is relative to hcp Mg, Mn's fitted energy, tetragonal In and O₂'s fitted energy.", "Our list of phases has no other structure of this formula, so none was compared.", "Its gap is called direct or indirect in the zone of the magnetic cell, which is twice as large as the crystal's primitive cell and folds its bands.", "In our tests on oxides, the gap in r²SCAN with a U missed measured ones by 0.5 eV on average, and was about as often too wide as too narrow.", "r²SCAN+U can choose the wrong magnetic order, or give one to a crystal that really has none."], "caution": "Some of these results are doubtful; see the notes after them.", "structure": {"cell": {"a": 5.961, "c": 9.115}, "sites": [["Mg", "4a", 0, 0.2462, 0], ["Mn", "4b", 0.5, 0.2441, 0], ["In", "4c", 0.2564, 0.2564, 0.375], ["O", "8d", 0.0208, 0.2599, 0.7621], ["O", "8d", 0.2606, 0.4674, 0.9911]], "relaxed_in": "r²SCAN+U (U = 1.7 eV on Mn)", "before_relaxation": {"source": "a calculated one from the Open Quantum Materials Database", "space_group": "P4_122", "cell": {"a": 6.003, "c": 8.94}, "sites": [["Mg", "4a", 0, 0.2459, 0], ["Mn", "4b", 0.5, 0.2438, 0], ["In", "4c", 0.2558, 0.2558, 0.375], ["O", "8d", 0.0226, 0.2579, 0.762], ["O", "8d", 0.2588, 0.4657, 0.9917]]}}, "values": {"formation_energy_eV_per_atom": -2.262, "energy_above_hull_meV_per_atom": 35, "band_gap_eV": 1.24, "gap_is_direct": false, "least_direct_gap_eV": 1.25, "density_g_per_cm3": 5.29, "volume_Å3_per_atom": 11.57, "magnetic_order": "antiferromagnetic", "kind_of_order_is_decided_in_this_method": true, "net_moment_μB_per_formula_unit": 0.0, "dimensions_of_bonding": 3, "is_polar": false, "nearest_neighbours_Å": {"Mn–O": 1.95, "Mg–O": 2.04, "In–O": 2.05}, "neighbours": {"Mg": "6 O (2 at 2.04, 2 at 2.05 and 2 at 2.17 Å) [MgO₆ octahedron, angles 81 to 99°]", "Mn": "6 O (2 at 1.95, 2 at 1.96 and 2 at 2.21 Å) [MnO₆ octahedron, uneven bonds, angles 82 to 99°]", "In": "4 O (2 at 2.05 and 2 at 2.07 Å) [InO₄ tetrahedron]", "O1": "1 Mn at 1.96 Å, 2 Mg at 2.05 and 2.17 Å and 1 In at 2.07 Å", "O2": "2 Mn at 1.95 and 2.21 Å, 1 Mg at 2.04 Å and 1 In at 2.05 Å"}, "shortest_distances_of_other_pairs_Å": {"Mg–Mn": 2.98, "Mg–Mg": 3.08, "Mn–Mn": 3.14, "Mn–In": 3.5, "Mg–In": 3.53, "In–In": 3.69}, "lowest_mixture_of_other_formulas": [{"formula": "In2O3", "space_group": "Ia-3", "share_of_atoms": 0.357, "formation_energy_eV_per_atom": -1.94, "structure_is_from": "the Materials Project"}, {"formula": "Mg6MnO8", "space_group": "Fm-3m", "share_of_atoms": 0.268, "formation_energy_eV_per_atom": -2.85, "structure_is_from": "the Materials Project"}, {"formula": "MgMn2O4", "space_group": "I4_1/amd", "share_of_atoms": 0.25, "formation_energy_eV_per_atom": -2.335, "structure_is_from": "the Materials Project"}, {"formula": "Mn3O4", "space_group": "I4_1/amd", "share_of_atoms": 0.125, "formation_energy_eV_per_atom": -2.061}], "energy_above_that_mixture_meV_per_atom": 35}, "notes_on_the_results": {"notes": ["Through its 6 O, Mg shares edges with 2 Mg and 4 Mn, and corners with 6 In. Through its 6 O, Mn shares edges with 4 Mg and 2 Mn, and corners with 6 In. Through its 4 O, In shares corners with 6 Mg and 6 Mn.", "Occupations of the d shells' natural orbitals, out of 1 for each spin, with U = 1.7 eV on Mn: Mn, majority 1.00 × 2, 0.99, 0.98, 0.46 and minority 0.25, 0.15, 0.08, 0.06 × 2.", "The electrons with a U may settle in several states, and this is the lowest that a search found in this cell."]}, "run_times": {"relaxation_and_ground_state": ["The learned potential PET-OMat, first guess at the structure, which DFT may not use (28 atoms): 10 s on 4 vCPUs (AMD EPYC).", "r²SCAN+U single point, 5 runs (spin-polarised): from 26 s (56 atoms, 8 k-points, light settings) to 36 s (28 atoms, 36 k-points) on 4 vCPUs (AMD EPYC), summing to 2.6 min.", "r²SCAN+U single point, 8 runs (spin-polarised): from 15 s (28 atoms, 64 k-points, light settings) to 29 s (56 atoms, 64 k-points) on 16 vCPUs (AMD EPYC), summing to 2.9 min.", "r²SCAN+U search for the lowest filling of the orbitals, 2 runs (spin-polarised, light settings): 28 s (56 atoms, 4 k-points) and 45 s (28 atoms, 8 k-points) on 4 vCPUs (AMD EPYC).", "r²SCAN+U relaxation (28 atoms, 64 k-points, spin-polarised, 6 steps): 29 s on 16 vCPUs (AMD EPYC).", "r²SCAN+U single point with band energies, 2 runs (56 atoms, 64 k-points, spin-polarised): 71 s (bands at 24 k-points) and 1.9 min (bands at 52 k-points) on 16 vCPUs (AMD EPYC).", "Together these used 2.0 vCPU-hours."]}}